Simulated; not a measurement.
{"formula": "C14H15BrN2O2", "space_group": "C2", "property": "orbital make-up of the electronic states", "method": {"name": "r²SCAN+rVV10, with Löwdin's projections of the states", "program": "our DFT code", "known_error": "In our tests on 61 crystals, our DFT code and VASP agreed within 0.05 eV on a centre and 1 point on a share nine times in ten, but another choice of orbitals often changes a share by 10 to 60% of itself, and typically moves a centre by 0.1 eV, or by 0.3 for an early metal's d and 0.7 for a metal's p."}, "notes": ["Our DFT code projects the states on free atoms' orbitals, made orthogonal by Löwdin's method, and our own script averages over energy, so counts and shares are approximate.", "A shell's centre is the mean energy of the middle 80% of its filled states, over all its element's atoms, and its marks are the means around their 10% and 90% points. Its count includes its share of the bonds, so a formally empty shell has one too.", "Energies are from the valence-band top, and states are counted down to −12 eV. A shell may have gaps between its marks, so its centre is a mean and needn't be a level. Weight in a distant band can pull a mark far out, and the centre too.", "The shares of the highest filled and the lowest empty state are means over any states that are degenerate with them. Those within 0.3 eV can differ, since a flatter band nearby can outweigh that state.", "The rest of the states lies in shells that aren't named, such as most elements' outer s, or in no orbital, as between the atoms.", "These states are calculated without spin–orbit coupling, which would split Br 4p.", "The remaining notes are on the crystal's structure and ground state.", "In a crystal of molecules, the gap in r²SCAN+rVV10 was typically 35 to 45% narrower than by G₀W₀ in our tests."], "caution": "Some of these results are doubtful; see the notes after them.", "values": {"filled_shells": {"C 2p": {"electrons_per_atom": 2.7, "centre_eV": -4.94, "lower_mark_eV": -9.3, "upper_mark_eV": -1.5}, "H 1s": {"electrons_per_atom": 0.7, "centre_eV": -5.29, "lower_mark_eV": -9.6, "upper_mark_eV": -2.8}, "O 2p": {"electrons_per_atom": 4.6, "centre_eV": -3.24, "lower_mark_eV": -6.8, "upper_mark_eV": -0.9}, "N 2p": {"electrons_per_atom": 3.4, "centre_eV": -5.42, "lower_mark_eV": -10.3, "upper_mark_eV": -0.7}, "Br 4p": {"electrons_per_atom": 5.0, "centre_eV": -2.61, "lower_mark_eV": -5.6, "upper_mark_eV": -0.9}}, "shares_within_0.3_eV_of_the_valence_band_top_percent": {"C 2p": 41, "N 2p": 25, "Br 4p": 23, "O 2p": 8, "H 1s": 2, "the rest": 2}, "shares_within_0.3_eV_of_the_conduction_band_bottom_percent": {"C 2p": 73, "O 2p": 17, "N 2p": 3, "Br 4p": 1, "H 1s": 1, "the rest": 5}, "shares_of_the_highest_filled_state_percent": {"C 2p": 40, "Br 4p": 26, "N 2p": 23, "O 2p": 8, "H 1s": 2, "the rest": 2}, "shares_of_the_lowest_empty_state_percent": {"C 2p": 73, "O 2p": 17, "N 2p": 4, "Br 4p": 1, "H 1s": 1, "the rest": 5}}, "structure": {"cell": {"a": 14.176, "b": 6.831, "c": 14.098, "beta": 106.59}, "sites": [["C", "4c", 0.0055, 0, 0.1288], ["C", "4c", 0.0188, 0.9974, 0.24], ["C", "4c", 0.0232, 0.2059, 0.2821], ["C", "4c", 0.0652, 0.8838, 0.7378], ["C", "4c", 0.0807, 0.4527, 0.1839], ["C", "4c", 0.1256, 0.1829, 0.4551], ["C", "4c", 0.1573, 0.5904, 0.1713], ["C", "4c", 0.1578, 0.6329, 0.0743], ["C", "4c", 0.1965, 0.2889, 0.324], ["C", "4c", 0.2092, 0.2074, 0.4137], ["C", "4c", 0.217, 0.697, 0.2502], ["C", "4c", 0.2183, 0.7799, 0.0571], ["C", "4c", 0.224, 0.3897, 0.8643], ["C", "4c", 0.225, 0.3482, 0.768], ["H", "4c", -0.0023, 0.8508, 0.1], ["H", "4c", 0.0245, 0.1932, 0.5874], ["H", "4c", 0.0451, 0.2814, 0.7544], ["H", "4c", 0.0608, 0.8833, 0.6591], ["H", "4c", 0.068, 0.0666, 0.1102], ["H", "4c", 0.0607, 0.0818, 0.9095], ["H", "4c", 0.064, 0.7321, 0.7621], ["H", "4c", 0.0884, 0.9255, 0.2778], ["H", "4c", 0.1085, 0.5534, 0.0135], ["H", "4c", 0.1359, 0.948, 0.7788], ["H", "4c", 0.1774, 0.5053, 0.8781], ["H", "4c", 0.1805, 0.4323, 0.7059], ["H", "4c", 0.2176, 0.6674, 0.3258], ["H", "4c", 0.2192, 0.813, 0.9821], ["H", "4c", 0.2576, 0.3354, 0.2979], ["O", "4c", 0.0028, 0.4576, 0.8726], ["O", "4c", 0.1351, 0.1563, 0.5441], ["N", "4c", 0.0368, 0.2094, 0.388], ["N", "4c", 0.1032, 0.3218, 0.2625], ["Br", "4c", 0.1625, 0.6646, 0.5036]], "relaxed_in": "r²SCAN+rVV10", "starting_structure": "a measured one from the Crystallography Open Database"}, "ground_state": {"method": "r²SCAN+rVV10", "program": "our DFT code", "energy_above_hull_meV_per_atom": 216, "magnetic_order": "none"}, "notes_on_the_results": {"notes": ["What a shell has below the lowest energy that is counted, as in the 2s bands of N, O and F, is left out, so its count can be short. That limit may run through a band here, so the marks and centres of N 2p may depend on it.", "The remaining notes are on the crystal's structure and ground state.", "Its volume ends 8% smaller than in the measured structure from which it began. The calculation leaves out thermal and zero-point expansion."]}, "run_times": {"this_property": ["Our DFT code, r²SCAN+rVV10 single point with density of states (68 atoms, 48 k-points, 324-point k-mesh for the density of states): 5.5 min on 16 vCPUs (Intel Xeon)."]}}